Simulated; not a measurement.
{"material": "amorphous Ge₁₄Te₈₆", "nominal_atomic_percent": {"Ge": 14.0, "Te": 86.0}, "how_its_cells_were_made": "A learned potential (a NEP) cooled 6 melts of about 100 atoms (starting temperature 1200 K) at 0.7 K/ps, under 0.3 GPa, and another, PET-MAD, annealed them. VASP, in r²SCAN+rVV10 without spin, then relaxed each glass's atoms and volume at 0 K. The melts were cooled under a load, which was chosen to bring six trial glasses near their measured densities. So fast a quench leaves more disorder than a real glass has, and the composition may really crystallise or unmix.", "cell": "Number 6 of 6. One cell's values scatter about the glass's.", "atoms_in_the_cell": {"Ge": 14, "Te": 86}, "structure": {"method": "A learned potential's quench, last relaxed in r²SCAN+rVV10 by our DFT code.", "cubic_cell_side_angstrom": 15.37, "positions_angstrom": {"Ge": [[7.96, 10.95, 5.37], [5.72, 13.13, 14.56], [0.82, 10.39, 5.96], [3.71, 14.32, 8.75], [4.69, 3.35, 0.18], [8.68, 4.01, 8.29], [14.38, 1.41, 9.7], [10.8, 0.23, 12.2], [3.03, 3.73, 1.92], [5.75, 12.21, 10.9], [4.07, 0.06, 1.88], [6.1, 10.17, 2.21], [5.43, 10.65, 14.12], [4.72, 1.66, 6.17]], "Te": [[1.56, 8.93, 3.96], [10.21, 5.98, 7.38], [14.72, 10.87, 0.41], [6.17, 5.47, 0.36], [8.66, 1.64, 7.12], [6.38, 3.26, 11.98], [13.69, 12.18, 3.21], [2.0, 1.46, 2.59], [5.53, 10.18, 4.79], [3.0, 2.84, 9.81], [13.03, 0.47, 5.89], [12.17, 1.5, 8.27], [0.93, 2.26, 8.04], [8.86, 6.14, 4.94], [6.96, 0.58, 12.88], [15.35, 10.2, 13.1], [14.5, 14.59, 2.07], [9.64, 10.37, 3.36], [4.18, 14.2, 11.58], [10.75, 13.19, 4.67], [6.16, 1.47, 1.27], [14.16, 10.88, 9.34], [8.0, 8.39, 2.19], [5.15, 1.34, 8.8], [11.61, 5.87, 10.32], [0.25, 4.31, 14.5], [0.42, 14.3, 12.95], [13.72, 2.58, 0.5], [2.08, 12.12, 12.34], [2.48, 6.46, 7.53], [11.61, 0.41, 1.73], [7.54, 7.2, 10.59], [2.83, 10.92, 7.48], [8.14, 13.54, 5.46], [13.28, 1.04, 13.61], [9.3, 3.28, 10.68], [15.15, 12.75, 5.6], [5.01, 5.95, 11.1], [3.82, 2.7, 13.23], [5.75, 12.62, 8.34], [11.04, 6.37, 0.23], [13.8, 3.13, 11.6], [6.54, 7.06, 6.24], [4.61, 6.91, 13.69], [7.05, 1.86, 4.91], [14.68, 2.55, 4.99], [0.56, 6.74, 5.43], [3.14, 3.75, 5.73], [14.19, 14.33, 10.68], [1.81, 8.03, 13.59], [14.14, 5.26, 9.28], [0.5, 6.53, 11.33], [12.1, 12.26, 7.14], [10.4, 2.28, 3.37], [6.91, 12.62, 1.52], [1.03, 12.69, 8.73], [8.16, 12.36, 11.97], [12.99, 4.53, 5.9], [11.95, 10.21, 0.4], [13.32, 7.68, 3.27], [8.01, 9.98, 14.01], [10.16, 3.81, 14.59], [3.22, 14.9, 5.76], [10.86, 12.71, 0.04], [8.29, 14.96, 10.64], [11.25, 8.6, 10.02], [12.39, 9.33, 5.31], [4.59, 9.99, 11.71], [9.89, 11.97, 8.76], [9.37, 0.74, 14.43], [11.56, 13.01, 12.75], [4.86, 13.78, 3.77], [4.54, 4.94, 3.68], [4.08, 9.48, 0.72], [1.08, 5.38, 1.5], [8.43, 7.34, 13.12], [6.2, 4.83, 7.92], [1.73, 8.31, 9.51], [8.73, 3.84, 1.53], [11.73, 9.38, 12.76], [3.09, 13.89, 15.33], [1.56, 12.85, 2.03], [8.57, 9.79, 7.66], [11.93, 5.23, 3.4], [14.46, 8.84, 7.39], [13.0, 7.11, 13.83]]}}, "density": {"method": "The volume that VASP's r²SCAN+rVV10 gave after the learned potential's quench.", "known_error": "It was about 4% under the measured density in 32 chalcogenide glasses and films.", "g_per_cm3": 5.48}, "thermal_conductivity": {"method": "Calculated by the harmonic theory of Allen and Feldman, in r²SCAN+rVV10 without spin, by our plane-wave PAW DFT code. That relaxed the cell's atoms again at its volume, to 0.003 eV/Å, and found its force constants by perturbation theory, at 300 eV and Γ. They were interpolated to 4×4×4 wavevectors, with the long-ranged forces of the Born charges. A mode's diffusivity sums its couplings to the others by the heat flux, and we gave that sum's delta function a Gaussian's standard deviation of 0.26 meV, which is four spacings of the lower half of the modes. The modes have Bose–Einstein statistics, and the structure is frozen at every temperature. Anharmonicity, the long free paths of sound waves, any electrons' heat and a film's interfaces are left out.", "known_error": "It usually reads low, and it failed its check on changes. For about 35 chalcogenide glasses and films at room temperature, it gave a median of about 0.75 of the measured value, and 0.6 to 1.15 for eight in ten. Most bulk selenides read about 0.7, as did Ge₂Sb₂Te₅, the best-measured film, while one laboratory's films and two Te-rich glasses mostly read high. It followed the changes among bulk Ge–Ga–Se glasses, but among like tellurides it did worse than assuming none. Other temperatures are unchecked, and many such glasses soften or crystallise below 600 K.", "at_300_k_w_per_m_k": 0.121, "along_x_y_and_z_at_300_k_w_per_m_k": [0.117, 0.123, 0.122], "by_temperature_w_per_m_k": {"100 K": 0.115, "150 K": 0.119, "200 K": 0.12, "250 K": 0.121, "300 K": 0.121, "400 K": 0.121, "500 K": 0.121, "600 K": 0.122}}, "dielectric_response": {"method": "Perturbation theory in r²SCAN+rVV10 by our DFT code, on one shifted k-point, with the ions' part from the harmonic modes at Γ. One soft mode can dominate that part in a cell.", "known_error": "These weren't checked against measurements, and defect levels in a quenched cell's gap can inflate them. In 99 chalcogenide cells the electronic constant was a median 6% above that of a method in VASP, and the static one 9%. In this cell, the program warned that the k-points may be too few for this response.", "electronic_dielectric_constant": 18.6, "static_dielectric_constant": 43.8, "mean_born_charges_e": {"Ge": 2.0, "Te": -0.33}}, "run_times": ["r²SCAN+rVV10 relaxation, perturbation theory with a field and Allen–Feldman sums in our DFT code (100 atoms): 3,634 s on 16 vCPUs (AMD EPYC)."]}